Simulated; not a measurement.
{"formula": "Ni4RhPt5", "space_group": "P4/mmm", "property": "electric field gradients and quadrupole couplings", "method": {"name": "r²SCAN", "program": "our DFT code", "known_error": "These runs use our DFT code's usual PAW data, as the ground state did."}, "notes": ["The gradients are for atoms at rest. Vzz is the tensor's principal value of largest size. A coupling is the size of eQVzz/h, for the isotope's tabulated quadrupole moment Q (Stone, IAEA, INDC(NDS)-0833, 2021). A site's number counts its element's sites in the structure's order.", "Spin–orbit coupling is left out, which can move the gradients at and beside Pt. In our tests it moved some heavy elements' by next to nothing, and Bi's in Bi₂Se₃ by over half.", "The gradients are those of the magnetic state, whose order, uneven filling of the orbitals or slight distortion can give a site a gradient or an asymmetry that the structure's symmetry forbids. Where it makes a site's atoms differ, the largest is given. An NQR line leaves out the hyperfine field of that order, which would split it.", "The remaining notes are on the crystal's structure and ground state.", "The magnetic orders were compared without spin–orbit coupling, which is strong on Rh, and can change which is lowest.", "r²SCAN can give a metal moments that are too large, or that the real one lacks, and can choose the wrong order."], "caution": "Some of these results are doubtful; see the notes after them.", "structure": {"cell": {"a": 2.714, "c": 18.238}, "sites": [["Ni", "2g", 0, 0, 0.2067], ["Ni", "2g", 0, 0, 0.4022], ["Rh", "1a", 0, 0, 0], ["Pt", "1d", 0.5, 0.5, 0.5], ["Pt", "2h", 0.5, 0.5, 0.109], ["Pt", "2h", 0.5, 0.5, 0.3046]], "relaxed_in": "r²SCAN", "starting_structure": "a calculated one from the Alexandria database"}, "values": {"sites": {"Ni1": {"Vzz_1e21_V_per_m2": 3.66, "asymmetry": 0.0, "isotope": "61Ni", "quadrupole_coupling_size_MHz": 14.3, "highest_NQR_line_MHz": 7.17}, "Ni2": {"Vzz_1e21_V_per_m2": 3.22, "asymmetry": 0.0, "isotope": "61Ni", "quadrupole_coupling_size_MHz": 12.6, "highest_NQR_line_MHz": 6.3}, "Rh": {"Vzz_1e21_V_per_m2": -2.01, "asymmetry": 0.0}, "Pt1": {"Vzz_1e21_V_per_m2": 5.72, "asymmetry": 0.0, "Vzz_axis": "along c"}, "Pt2": {"Vzz_1e21_V_per_m2": 1.9, "asymmetry": 0.0, "Vzz_axis": "along c"}, "Pt3": {"Vzz_1e21_V_per_m2": 5.57, "asymmetry": 0.0, "Vzz_axis": "along c"}}}, "ground_state": {"method": "r²SCAN", "program": "our DFT code", "energy_above_hull_meV_per_atom": 7, "magnetic_order": "ferromagnetic"}, "notes_on_the_results": {"notes": ["By Löwdin's projections in our DFT code, Pt1's d orbitals hold 9.03 electrons, and dxy + dx²−y² − (dxz + dyz)/2 − dz² is −0.09, with z along the axis of Vzz; Pt2's d orbitals hold 8.96 electrons, and dxy + dx²−y² − (dxz + dyz)/2 − dz² is −0.07, with z along the axis of Vzz; Pt3's d orbitals hold 9.03 electrons, and dxy + dx²−y² − (dxz + dyz)/2 − dz² is −0.09, with z along the axis of Vzz. These counts move charge from anions to cations, so they compare only between sites with like neighbours, and to about 0.03 electron. A positive imbalance makes Vzz more positive, but uneven p orbitals, which aren't counted, often outweigh it.", "The gradient at Pt1, Pt2 and Pt3 is what is left of large parts that cancel.", "The gradient at Ni1 and Ni2 is less sure than the known error says. In our repeats of gradients over 0.3 × 10²¹ V/m² that passed our other checks, our DFT code's and VASP's sizes differed by over a quarter at 17 of 48 sites of Ni, against 4% of the sites of most other elements.", "At Ni1, Ni2 and Rh, a coarser mesh of k-points may change the gradient by up to a quarter, or by 0.04 × 10²¹ V/m² where it is small.", "We haven't compared a gradient at Pt1, Pt2 and Pt3 with measurement, so the known error doesn't cover it."]}, "run_times": {"this_property": ["Our DFT code, r²SCAN single point with electric field gradients (10 atoms, 2,904 k-points, spin-polarised): 86 s on 16 vCPUs (Intel Xeon).", "Our DFT code, r²SCAN single point with electric field gradients on a coarser k-mesh as a check (10 atoms, 1,444 k-points, spin-polarised): 2.8 min on 4 vCPUs (Intel Xeon).", "Our DFT code, r²SCAN single point (10 atoms, 676 k-points, spin-polarised): 2.4 min on 4 vCPUs (AMD EPYC).", "Together these used 44 vCPU-minutes."]}}